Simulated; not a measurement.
{"formula": "Y2Ni12P7", "space_group": "P-6", "property": "surface energy and work function", "of": {"face": "(0 0 0 1)", "terminations": ["YNi6P4, with YNi6P3 at 1.83 Å beneath it as cut", "YNi6P3, with YNi6P4 at 1.84 Å beneath it as cut"]}, "method": {"name": "r²SCAN on a slab", "program": "dft", "known_error": "In our r²SCAN tests, work functions were 0.2 eV too low on average and up to 0.7 (37 faces of 16 crystals), and five elements' mean surface energies within 21% of measurement; compounds' are untested."}, "notes": ["The slab has no spin, so any moment that Ni would take up at the face is left out.", "The surface stress is rough: in our test on one face of a metal, it went from 0.8 to 1.9 N/m with the mesh and the thickness.", "The slab's two sides differ, so its energy and stress are their means, and any pair of numbers is in the order of the terminations.", "The slab is bare and stoichiometric. A learned potential (PET-OMat) chose its cut and starting positions, from which r²SCAN relaxed it, with its middle held. A reconstruction may have been missed, and no other thickness was tried."], "values": {"mean_surface_energy_J_per_m2": 1.59, "work_function_eV": [4.56, 4.43], "mean_tensile_surface_stress_averaged_over_directions_N_per_m": 1.6, "outer_atoms_move_out_from_slab_middle_A": [{"Y": 0.06, "Ni": -0.2, "P": {"least": -0.11, "greatest": 0.14}}, {"Y": 0.06, "Ni": {"least": -0.4, "greatest": -0.12}, "P": 0.09}]}, "structure": {"cell": {"a": 8.977, "c": 3.671}, "sites": [["Y", "1a", 0, 0, 0], ["Y", "1d", "1/3", "2/3", 0.5], ["Ni", "3j", 0.0994, 0.3945, 0], ["Ni", "3j", 0.3929, 0.211, 0], ["Ni", "3k", 0.0475, 0.7635, 0.5], ["Ni", "3k", 0.5468, 0.1203, 0.5], ["P", "1e", "2/3", "1/3", 0], ["P", "3j", 0.0737, 0.6295, 0], ["P", "3k", 0.2633, 0.0384, 0.5]], "relaxed_in": "r²SCAN", "starting_structure": "a calculated one from the Materials Project", "slab": {"atoms": 63, "thickness_A": 11.0, "surface_cell": {"a": 8.98, "b": 8.98, "gamma": 120.0}}}, "ground_state": {"method": "r²SCAN", "program": "dft", "energy_above_hull_meV_per_atom": 0, "magnetic_order": "none"}, "notes_on_the_results": {"notes": ["The cut breaks 21.5 Ni–Ni (2.59 to 2.81 Å), 21.5 Ni–P (2.27 to 2.56 Å), 8.6 Y–Ni (2.94 to 2.99 Å), 8.6 Y–P (2.85 to 2.87 Å) and 2.9 Y–Y (3.67 Å) bonds per nm², for the two new faces together."]}, "run_times": {"this_property": ["The learned potential PET-OMat, first guess at the structure, which DFT may not use (21 atoms): 8 s on 4 vCPUs (AMD EPYC).", "The learned potential PET-OMat, screening and relaxations of candidate slabs, 5 runs: from 36 s (at most 112 atoms, 1 face) to 3.2 min (at most 112 atoms, 10 faces) on 16 vCPUs, summing to 9.0 min.", "r²SCAN relaxation in a fixed cell, 3 runs (cell with vacuum): from 43 s (63 atoms, 25 k-points, 5 steps) to 2.2 min (42 atoms, 50 k-points, 5 steps) on 16 vCPUs, summing to 4.6 min.", "r²SCAN single point, 6 runs: from 27 s (21 atoms, 882 k-points) to 4.6 min (63 atoms, 60 k-points, cell with vacuum) on 16 vCPUs, summing to 10 min.", "Together these used 6.4 vCPU-hours.", "These runs were for 3 cuts of its faces together."]}}